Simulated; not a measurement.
{"formula": "Sr2Ca3Sb3", "space_group": "P6_3/mcm", "property": "electric field gradients and quadrupole couplings", "method": {"name": "r²SCAN+rVV10", "program": "dft", "known_error": "In our tests on 74 crystals, none a known magnet or with a U, 83 quadrupole couplings lay typically 10% from the measured ones, but small ones can be far off, and in four salts with nearly degenerate d orbitals Fe's Mössbauer splittings were mostly 1.6 to 3 times too large."}, "notes": ["The gradients are for atoms at rest. Vzz is the tensor's principal value of largest size. A coupling is the size of eQVzz/h, for the isotope's tabulated quadrupole moment Q (Stone, IAEA, INDC(NDS)-0833, 2021).", "Spin–orbit coupling is left out, which can move the gradients at and beside Sb. In our tests it moved some heavy elements' by next to nothing, and Bi's in Bi₂Se₃ by over half.", "The gradients are those of the magnetic state, whose order, uneven filling of the orbitals or slight distortion can give a site a gradient or an asymmetry that the structure's symmetry forbids. Where it makes a site's atoms differ, the largest is given. An NQR line leaves out the hyperfine field of that order, which would split it."], "caution": "Some of these results are doubtful; see the notes after them.", "values": {"sites": {"Sr": {"Vzz_1e21_V_per_m2": 1.75, "asymmetry": 0.0, "isotope": "87Sr", "quadrupole_coupling_size_MHz": 12.9, "highest_NQR_line_MHz": 2.15}, "Ca": {"Vzz_1e21_V_per_m2": -3.11, "asymmetry": 0.64, "isotope": "43Ca", "quadrupole_coupling_size_MHz": 3.06, "highest_NQR_line_MHz": 0.628}, "Sb": {"Vzz_1e21_V_per_m2": 5.42, "asymmetry": 0.67, "Vzz_axis": "along c", "isotope": "121Sb", "quadrupole_coupling_size_MHz": 71.1, "highest_NQR_line_MHz": 19.9}}}, "structure": {"cell": {"a": 9.183, "c": 7.298}, "sites": [["Sr", "4d", "1/3", "2/3", 0], ["Ca", "6g", 0.2512, 0, 0.25], ["Sb", "6g", 0.6153, 0, 0.25]], "relaxed_in": "r²SCAN+rVV10", "starting_structure": "a calculated one, made by putting other elements into a structure from the Materials Project or the Crystallography Open Database and relaxing it with the learned potential PET-OMat"}, "ground_state": {"method": "r²SCAN+rVV10", "program": "dft", "energy_above_hull_meV_per_atom": 27, "magnetic_order": "ferromagnetic", "kind_of_order_is_decided_in_this_method": false}, "notes_on_the_results": {"notes": ["By Löwdin's projections, Sb's p orbital along the axis of Vzz holds 1.36 electrons, and the two across it 1.38 each on average. These counts move charge from anions to cations, so they compare only between sites with like neighbours, and to about 0.03 electron. In our tests an imbalance of under 0.2 electron followed the gradient poorly.", "At Sr and Ca, a coarser mesh of k-points may change the gradient by up to a quarter, or by 0.04 × 10²¹ V/m² where it is small.", "The remaining notes are on the crystal's structure and ground state.", "The magnetic order is undecided, since a rougher run with opposed spins, which are slight within the atomic spheres, ended near or below parallel spins and wasn't followed up. DFT often gives a metal weak moments that the real one lacks, so this one's may not be real."]}, "run_times": {"this_property": ["r²SCAN+rVV10 single point with electric field gradients, 2 runs (16 atoms, spin-polarised): 49 s (252 k-points) and 59 s (441 k-points) on 16 vCPUs (AMD EPYC).", "r²SCAN+rVV10 single point (16 atoms, 252 k-points, spin-polarised): 59 s on 16 vCPUs (AMD EPYC).", "Together these used 45 vCPU-minutes."]}}